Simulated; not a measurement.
{"series": "Knocking the modifier's own atom off bare TiN(100), along the normal (4 in the cell, or 5.6 per nm²)", "what_changes": "the modifier, and with it the site", "about": "These values are gathered from the members' own records, and the series may have further members that aren't given here. A pair of members is compared in the methods that have both. The methods disagree on it if two put it in opposite orders, each by more than any stated margin, and it's otherwise too close to tell if one is within that margin. Signs are counted likewise. A percentage is null where the mean size is within the margin. Agreement between methods doesn't show that they're right.", "quantities": [{"quantity": "the least kick that takes it off, in eV", "methods_and_checks": ["Molecular dynamics in r²SCAN in VASP, on few k-points, with each threshold found to within 3%. Where surfaces are compared, each has one site, chosen for its few bonds to the host, and beside a foreign atom if any is. It needn't be the easiest site. A group's atoms all get the same velocity, and the threshold for a recoil of just one of them could be quite different. A sample was searched again in other functionals. Three thresholds in r²SCAN were checked against electron-beam damage. A threshold's largest part is the energy to free an atom, which was checked by 24 elements' cohesive energies, without zero-point or spin–orbit terms. In r²SCAN those are a mean of 0.36 eV (6%) off, and the differences between elements 0.51 eV (25%), of which 94% have the right sign. The three thresholds meet the marks that were set beforehand, and those differences miss theirs, of 20%. Neither check has a surface of this sort, so it's unchecked."], "members": [{"member": "added Cl: Cl from atom 64, with 1 bond to Ti", "note": "Its own record lists doubts.", "r²SCAN": 4.22}, {"member": "added F: F from atom 64, with 1 bond to Ti", "note": "Its own record lists doubts.", "r²SCAN": 6.34}, {"member": "added O: O from atom 40, with 2 bonds to Ti", "r²SCAN": 9.62}]}, {"quantity": "the frozen removal energy, in eV", "methods_and_checks": ["In VASP, on few k-points. The energy to take the kicked atoms far away with every atom frozen, theirs and the slab's, as single points on the r²SCAN structure. The slab and the free atoms are each neutral, and each the lowest that a few starting spins led to. The other methods start from r²SCAN's electronic states, and only rVV10 has long-range dispersion. Nothing relaxes, so it's more than a desorption energy. It can't be measured."], "members": [{"member": "added Cl: Cl from atom 64, with 1 bond to Ti", "note": "Its own record lists doubts.", "r²SCAN": 4.24, "r²SCAN+rVV10": 4.4, "PBEsol": 4.27, "RPBE": 3.77}, {"member": "added F: F from atom 64, with 1 bond to Ti", "note": "Its own record lists doubts.", "r²SCAN": 6.03, "r²SCAN+rVV10": 6.09, "PBEsol": 6.2, "RPBE": 5.67}, {"member": "added O: O from atom 40, with 2 bonds to Ti", "r²SCAN": 8.62, "r²SCAN+rVV10": 8.69, "PBEsol": 9.07, "RPBE": 8.14}], "agreement": {"margin": 0.1, "all methods": {"on_each_member's_sign": {"agree": 3, "disagree": 0}, "on_each_pair's_order": {"agree": 3, "disagree": 0}}, "r²SCAN+rVV10 against r²SCAN": {"on_each_member's_sign": {"agree": 3, "disagree": 0}, "on_each_pair's_order": {"agree": 3, "disagree": 0}, "mean_difference": 0.0967, "mean_absolute_difference_as_percent_of_the_mean_size": 1.5, "mean_absolute_difference_in_changes_between_members_as_percent_of_their_mean_size": 2.3}, "PBEsol against r²SCAN": {"on_each_member's_sign": {"agree": 3, "disagree": 0}, "on_each_pair's_order": {"agree": 3, "disagree": 0}, "mean_difference": 0.217, "mean_absolute_difference_as_percent_of_the_mean_size": 3.4, "mean_absolute_difference_in_changes_between_members_as_percent_of_their_mean_size": 9.6}, "RPBE against r²SCAN": {"on_each_member's_sign": {"agree": 3, "disagree": 0}, "on_each_pair's_order": {"agree": 3, "disagree": 0}, "mean_difference": -0.437, "mean_absolute_difference_as_percent_of_the_mean_size": 6.9, "mean_absolute_difference_in_changes_between_members_as_percent_of_their_mean_size": 2.7}}}]}